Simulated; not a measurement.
{"material": "Hf0.75Zr0.25O2 with Ti on 3.12% of the cation sites, stress-free", "series": ["Fluorite oxides with 1 Ti on cation sites, in a cell of 32 formula units, stress-free: the host changes", "Hf0.75Zr0.25O2 with 1 X on cation sites, in a cell of 32 formula units, stress-free: the element X changes", "Hf0.75Zr0.25O2 with n Ti on cation sites, in a cell of 32 formula units, stress-free: the number n changes"], "method": "Plane-wave PAW DFT in our DFT code, with static nuclei, in a neutral periodic cell of 32 formula units, Hf23Zr8TiO64. Structures were searched with the learned potential PET-MAD, which also proposed the steps, and relaxed on r²SCAN+rVV10's forces at the k-point (¼, ¼, ¼). Values in r²SCAN, PBEsol and LDA are each relaxed again in that functional, on its own lattice, and HSE06's are single points on the r²SCAN+rVV10 structures. Energies, gaps and charges are taken on four k-points that include Γ, after a search for lower electronic states, which also tries spin in the main method, and in the others if the gap is narrow. A gap is between the last filled and the first empty level there, a defect's included. The smooth cutoff is centred at 570 eV, or 510 eV in HSE06. The cell's edges are free and its angles held, but for the monoclinic phase's own. The polar phase's long axis is a, its polar and spacer layers alternate along b, and its polar axis is c. Space groups are those of the pure oxides. Each phase was tested for a plateau by relaxing its atoms further, towards 0.001 eV/Å, and then its cell if they moved, and any fall of over 0.5 meV per formula unit was kept. The cations are in one fixed quasi-random arrangement. Coordinations are Hoppe's effective ones, with their weighted bond lengths. The search for the tetragonal phase leans against forms in which Hf and Zr lose their eighth bond, and of two searches for a sevenfold phase, one that keeps it whole is preferred to one that half collapses. Two cells' levels are lined up by the mean electrostatic potential at their O atoms. There is no vibrational, surface or interface energy.", "known_errors": ["The checks against measurements give mean differences, for r²SCAN+rVV10 unless another method is named. Our marks were set beforehand. A value's is in brackets, and changes between compositions or stresses have to be within 50% of their size, with 80% going the right way.", "The polar phase's lattice constants, against measured ones of HfO2 with Ce, Y or Zr and of ZrO2: 0.6% off on 16 values (mark 1%). This met our marks.", "The HSE06 gap, against a film of Hf0.5Zr0.5O2: 6% too high on 1 value (mark 10%). This met our marks.", "The tetragonal phase's energy over the monoclinic's at 0 K, against the heats of that change in hot HfO2 and ZrO2: 28% too high on 2 values (mark 30%); the change is 98% off. This missed our marks.", "Whether the dopants with which one lab found a high remanent polarisation (Y, La, Sr, Ba, Nd, Sm and Er) favour polar over monoclinic HfO2, at 6.25%, more than those with a low one (Al, Ga, In, Mg, Co and Ni): 42 of 42 pairs go the right way. This met our marks. The order within either group wasn't tested.", "Which way HfO2's phases move with more Y, Sr, Ba, Mg or Ce, against experiment: 5 of 6 go the right way. This met our marks. The wrong one is Mg's.", "Other dopants weren't checked, nor the effects of vacancies or strain.", "VASP's r²SCAN+rVV10 differs by 6% on 23 energies (of 36 meV per formula unit on average).", "In undoped crystals, on 33 energies (of 47 meV per formula unit on average), the differences from the RPA are 6% for r²SCAN+rVV10, 33% for r²SCAN, 13% for PBEsol, 35% for LDA and 50% for HSE06.", "A doped cell's stress-free phases are searched twice, the second time harder. So a lower form may remain.", "Another quasi-random arrangement of the dopants changed 84 energies between phases by 24% on average, and 28 meV per formula unit at most."], "energy_over_the_polar_phase_meV_per_formula_unit": {"monoclinic (P2₁/c)": {"r²SCAN+rVV10": -43.4, "r²SCAN": -60.3, "PBEsol": -60.6, "LDA": -49.0, "HSE06": -69.4, "methods_agree_on_the_sign": "yes"}, "antipolar orthorhombic (Pbca)": {"r²SCAN+rVV10": -17.8, "r²SCAN": -13.6, "PBEsol": -14.9, "LDA": -17.2, "HSE06": -10.7, "methods_agree_on_the_sign": "yes"}, "tetragonal (P4₂/nmc)": {"r²SCAN+rVV10": 59.0, "r²SCAN": 59.7, "PBEsol": 55.5, "LDA": 48.2, "HSE06": 55.6, "methods_agree_on_the_sign": "yes"}, "non-polar orthorhombic (Pbcn)": {"r²SCAN+rVV10": 66.4, "r²SCAN": 23.7, "PBEsol": 64.6, "LDA": 123.0, "HSE06": -2.9, "methods_agree_on_the_sign": "no"}}, "lowest_of_these": {"r²SCAN+rVV10": "monoclinic", "r²SCAN": "monoclinic", "PBEsol": "monoclinic", "LDA": "monoclinic", "HSE06": "monoclinic"}, "changes": {"from": "Hf0.75Zr0.25O2, stress-free", "the monoclinic (P2₁/c) phase's energy over the polar phase's, in meV per formula unit": {"r²SCAN+rVV10": -1.9, "r²SCAN": -1.6, "PBEsol": -2.0, "LDA": -2.2, "HSE06": -1.9, "methods_agree_on_the_sign": "too close to tell"}, "the antipolar orthorhombic (Pbca) phase's energy over the polar phase's, in meV per formula unit": {"r²SCAN+rVV10": 0.5, "r²SCAN": 0.9, "PBEsol": 0.5, "LDA": 0.1, "HSE06": 1.3, "methods_agree_on_the_sign": "too close to tell"}, "the tetragonal (P4₂/nmc) phase's energy over the polar phase's, in meV per formula unit": {"r²SCAN+rVV10": -8.5, "r²SCAN": -9.7, "PBEsol": -7.3, "LDA": -5.5, "HSE06": -10.0, "methods_agree_on_the_sign": "yes"}, "the non-polar orthorhombic (Pbcn) phase's energy over the polar phase's, in meV per formula unit": {"r²SCAN+rVV10": -10.9, "r²SCAN": -9.9, "PBEsol": -9.6, "LDA": -10.8, "HSE06": -10.3, "methods_agree_on_the_sign": "yes"}, "the polar phase's gap, in eV": {"r²SCAN+rVV10": -1.31, "r²SCAN": -1.3, "PBEsol": -1.12, "LDA": -1.11, "HSE06": -1.16, "methods_agree_on_the_sign": "yes"}, "the polar phase's last filled and first empty levels, in eV": {"HSE06": [0.02, -1.14]}}, "phases": {"polar orthorhombic (Pca2₁)": {"search": "PET-MAD relaxed 51 starts, of which 51 kept this phase, and r²SCAN+rVV10 refined 2.", "r²SCAN+rVV10": {"a_b_c_A": [5.236, 5.02, 5.046], "volume_per_cation_site_A3": 33.16, "by_element": {"Ti": {"coordination": 6.1, "bond_A": 2.027, "bader_charge_e": 2.36}, "Hf": {"coordination": 6.8, "bond_A": 2.131, "bader_charge_e": 2.73}, "Zr": {"coordination": 6.8, "bond_A": 2.143, "bader_charge_e": 2.69}, "O": {"coordination": 3.4, "bond_A": 2.129, "bader_charge_e": -1.35}}, "mean_anion_shifts_from_fluorite_A": {"tetragonal_along_a": 0.355, "polar_along_c": 0.285, "antipolar_along_c": 0.284}, "rms_shift_from_the_pure_phase_A": 0.04}, "r²SCAN": {"a_b_c_A": [5.254, 5.031, 5.062]}, "PBEsol": {"a_b_c_A": [5.231, 5.016, 5.042]}, "LDA": {"a_b_c_A": [5.184, 4.977, 4.998]}, "gap_eV": {"r²SCAN+rVV10": 3.37, "r²SCAN": 3.37, "PBEsol": 3.0, "LDA": 3.03, "HSE06": 4.66}}, "monoclinic (P2₁/c)": {"search": "PET-MAD relaxed 51 starts, of which 51 kept this phase, and r²SCAN+rVV10 refined 2.", "r²SCAN+rVV10": {"a_b_c_A": [5.263, 5.091, 5.187], "angles_deg": [90.0, 90.0, 99.3], "volume_per_cation_site_A3": 34.29, "by_element": {"Ti": {"coordination": 5.9, "bond_A": 2.018, "bader_charge_e": 2.35}, "Hf": {"coordination": 6.7, "bond_A": 2.126, "bader_charge_e": 2.72}, "Zr": {"coordination": 6.7, "bond_A": 2.137, "bader_charge_e": 2.68}, "O": {"coordination": 3.4, "bond_A": 2.126, "bader_charge_e": -1.35}}}, "r²SCAN": {"a_b_c_A": [5.299, 5.115, 5.183], "angles_deg": [90.0, 90.0, 99.5]}, "PBEsol": {"a_b_c_A": [5.275, 5.097, 5.174], "angles_deg": [90.0, 90.0, 99.6]}, "LDA": {"a_b_c_A": [5.215, 5.048, 5.143], "angles_deg": [90.0, 90.0, 99.5]}, "gap_eV": {"r²SCAN+rVV10": 3.38, "r²SCAN": 3.34, "PBEsol": 2.98, "LDA": 3.03, "HSE06": 4.65}, "last_filled_and_first_empty_levels'_shifts_from_the_polar_phase_eV": {"HSE06": [0.04, 0.02]}}, "antipolar orthorhombic (Pbca)": {"search": "PET-MAD relaxed 51 starts, of which 51 kept this phase, and r²SCAN+rVV10 refined 2.", "r²SCAN+rVV10": {"a_b_c_A": [5.221, 4.992, 5.05], "volume_per_cation_site_A3": 32.91, "by_element": {"Ti": {"coordination": 6.4, "bond_A": 2.043, "bader_charge_e": 2.36}, "Hf": {"coordination": 6.9, "bond_A": 2.134, "bader_charge_e": 2.73}, "Zr": {"coordination": 6.8, "bond_A": 2.146, "bader_charge_e": 2.69}, "O": {"coordination": 3.4, "bond_A": 2.131, "bader_charge_e": -1.35}}}, "r²SCAN": {"a_b_c_A": [5.231, 5.007, 5.064]}, "PBEsol": {"a_b_c_A": [5.218, 4.989, 5.045]}, "LDA": {"a_b_c_A": [5.177, 4.949, 5.001]}, "gap_eV": {"r²SCAN+rVV10": 3.47, "r²SCAN": 3.44, "PBEsol": 3.09, "LDA": 3.14, "HSE06": 4.75}, "last_filled_and_first_empty_levels'_shifts_from_the_polar_phase_eV": {"HSE06": [-0.12, -0.03]}}, "tetragonal (P4₂/nmc)": {"search": "PET-MAD relaxed 51 starts, of which 50 kept this phase, and r²SCAN+rVV10 refined 3.", "r²SCAN+rVV10": {"a_b_c_A": [5.183, 5.051, 5.051], "volume_per_cation_site_A3": 33.06, "by_element": {"Ti": {"coordination": 4.1, "bond_A": 1.879, "bader_charge_e": 2.32}, "Hf": {"coordination": 6.6, "bond_A": 2.136, "bader_charge_e": 2.74}, "Zr": {"coordination": 6.7, "bond_A": 2.153, "bader_charge_e": 2.7}, "O": {"coordination": 3.2, "bond_A": 2.13, "bader_charge_e": -1.36}}, "rms_shift_from_the_pure_phase_A": 0.08, "share_of_Hf_and_Zr_with_eight_bonds_of_those_that_vacancies_allow": 1}, "r²SCAN": {"a_b_c_A": [5.21, 5.062, 5.063]}, "PBEsol": {"a_b_c_A": [5.17, 5.047, 5.047]}, "LDA": {"a_b_c_A": [5.101, 5.007, 5.006]}, "gap_eV": {"r²SCAN+rVV10": 3.94, "r²SCAN": 3.93, "PBEsol": 3.52, "LDA": 3.51, "HSE06": 5.23}, "last_filled_and_first_empty_levels'_shifts_from_the_polar_phase_eV": {"HSE06": [-0.16, 0.4]}}, "non-polar orthorhombic (Pbcn)": {"search": "PET-MAD relaxed 51 starts, of which 51 kept this phase, and r²SCAN+rVV10 refined 2.", "r²SCAN+rVV10": {"a_b_c_A": [5.699, 4.914, 5.195], "volume_per_cation_site_A3": 36.37, "by_element": {"Ti": {"coordination": 5.6, "bond_A": 1.971, "bader_charge_e": 2.38}, "Hf": {"coordination": 5.8, "bond_A": 2.08, "bader_charge_e": 2.74}, "Zr": {"coordination": 5.8, "bond_A": 2.094, "bader_charge_e": 2.71}, "O": {"coordination": 2.9, "bond_A": 2.079, "bader_charge_e": -1.36}}}, "r²SCAN": {"a_b_c_A": [5.729, 4.915, 5.214]}, "PBEsol": {"a_b_c_A": [5.698, 4.915, 5.189]}, "LDA": {"a_b_c_A": [5.616, 4.899, 5.133]}, "gap_eV": {"r²SCAN+rVV10": 4.01, "r²SCAN": 3.98, "PBEsol": 3.6, "LDA": 3.63, "HSE06": 5.3}, "last_filled_and_first_empty_levels'_shifts_from_the_polar_phase_eV": {"HSE06": [-0.41, 0.23]}}}, "r²SCAN+rVV10_structure_of_the_polar_phase": {"cell_A": [[10.472, 0.0, 0.0], [0.0, 10.04, 0.0], [0.0, 0.0, 10.093]], "fractional_positions": {"Ti": "0.0186 0.0047 0.0016", "Hf": "0.0163 0.0098 0.4992; 0.9826 0.2396 0.7510; 0.0155 0.5078 0.5009; 0.9845 0.7424 0.2507; 0.2316 0.0097 0.7521; 0.2648 0.2402 0.0000; 0.2665 0.2415 0.5004; 0.2332 0.5085 0.7498; 0.2656 0.7415 0.5003; 0.5163 0.0094 0.9997; 0.4843 0.2413 0.2500; 0.4833 0.2425 0.7501; 0.5163 0.5085 0.9992; 0.5162 0.5094 0.5008; 0.4846 0.7407 0.2503; 0.4833 0.7417 0.7503; 0.7345 0.0084 0.2491; 0.7337 0.0104 0.7497; 0.7669 0.2387 0.9978; 0.7669 0.2416 0.4994; 0.7339 0.5097 0.7512; 0.7653 0.7444 0.0030; 0.7662 0.7418 0.5001", "Zr": "0.9850 0.2380 0.2459; 0.0151 0.5088 0.9997; 0.9847 0.7437 0.7491; 0.2339 0.0087 0.2479; 0.2347 0.5082 0.2506; 0.2652 0.7423 0.0000; 0.5156 0.0091 0.5000; 0.7351 0.5071 0.2500", "O": "0.1330 0.1432 0.1234; 0.1174 0.1453 0.3760; 0.1329 0.1466 0.6270; 0.1105 0.1395 0.8791; 0.0657 0.4103 0.1807; 0.1833 0.4109 0.4336; 0.0650 0.4112 0.6827; 0.1840 0.4093 0.9298; 0.1330 0.6455 0.1268; 0.1163 0.6453 0.3765; 0.1330 0.6452 0.6255; 0.1164 0.6459 0.8757; 0.0634 0.9120 0.1740; 0.1824 0.9098 0.4296; 0.0660 0.9122 0.6791; 0.1802 0.9140 0.9347; 0.3846 0.1055 0.1242; 0.3668 0.1067 0.3746; 0.3818 0.1062 0.6260; 0.3649 0.1061 0.8751; 0.3150 0.3372 0.1810; 0.4335 0.3404 0.4307; 0.3163 0.3405 0.6809; 0.4337 0.3391 0.9315; 0.3846 0.6051 0.1251; 0.3674 0.6060 0.3761; 0.3827 0.6061 0.6252; 0.3667 0.6047 0.8749; 0.3162 0.8381 0.1828; 0.4334 0.8392 0.4314; 0.3143 0.8402 0.6825; 0.4330 0.8411 0.9304; 0.6344 0.1445 0.1246; 0.6181 0.1460 0.3743; 0.6330 0.1470 0.6255; 0.6154 0.1452 0.8750; 0.5650 0.4108 0.1810; 0.6831 0.4110 0.4326; 0.5655 0.4126 0.6827; 0.6847 0.4111 0.9314; 0.6335 0.6454 0.1249; 0.6169 0.6456 0.3758; 0.6332 0.6460 0.6257; 0.6159 0.6462 0.8759; 0.5657 0.9106 0.1806; 0.6845 0.9111 0.4308; 0.5655 0.9114 0.6828; 0.6843 0.9118 0.9317; 0.8870 0.0990 0.1179; 0.8672 0.1044 0.3726; 0.8826 0.1054 0.6230; 0.8651 0.1068 0.8724; 0.8157 0.3361 0.1791; 0.9328 0.3398 0.4302; 0.8156 0.3402 0.6808; 0.9325 0.3409 0.9293; 0.8840 0.6069 0.1261; 0.8674 0.6061 0.3763; 0.8827 0.6056 0.6260; 0.8652 0.6130 0.8766; 0.8143 0.8371 0.1853; 0.9342 0.8403 0.4316; 0.8157 0.8408 0.6818; 0.9369 0.8529 0.9375"}}, "run_times": ["one phase's search with PET-MAD, and its r²SCAN+rVV10 relaxations in our DFT code, 10 runs (96 atoms): 158 to 496 s each on 8 vCPUs (AMD EPYC 9755, Intel Xeon).", "tighter r²SCAN+rVV10 relaxations of the phases in our DFT code, 5 runs (96 atoms): 62 to 94 s each on 8 vCPUs (AMD EPYC 9755).", "r²SCAN+rVV10 single points in our DFT code, with a search for lower electronic states and Bader charges (96 atoms): 2,268 s on 8 vCPUs (AMD EPYC 9755).", "the phases, bands and saddle relaxed again in r²SCAN, in our DFT code, with steps from PET-MAD (96 atoms): 1,914 s on 8 vCPUs (AMD EPYC 9755).", "tighter r²SCAN relaxations of the phases in our DFT code (96 atoms): 450 s on 8 vCPUs (AMD EPYC 9755).", "r²SCAN single points in our DFT code, with a search for lower electronic states (96 atoms): 1,061 s on 8 vCPUs (AMD EPYC 9755).", "the phases, bands and saddle relaxed again in PBEsol, in our DFT code, with steps from PET-MAD (96 atoms): 1,067 s on 8 vCPUs (AMD EPYC 9755).", "tighter PBEsol relaxations of the phases in our DFT code (96 atoms): 252 s on 8 vCPUs (AMD EPYC 9755).", "PBEsol single points in our DFT code, with a search for lower electronic states (96 atoms): 282 s on 8 vCPUs (AMD EPYC 9755).", "the phases, bands and saddle relaxed again in LDA, in our DFT code, with steps from PET-MAD (96 atoms): 1,903 s on 8 vCPUs (AMD EPYC 9755).", "tighter LDA relaxations of the phases in our DFT code (96 atoms): 246 s on 8 vCPUs (AMD EPYC 9755).", "LDA single points in our DFT code, with a search for lower electronic states (96 atoms): 217 s on 8 vCPUs (AMD EPYC 9755).", "HSE06 single points in our DFT code, with a search for lower electronic states, 2 runs (96 atoms): 83 to 89 s each on one H100.", "r²SCAN+rVV10 single points in our DFT code, with a search for lower electronic states (96 atoms): 208 s on 8 vCPUs (AMD EPYC 9755)."]}